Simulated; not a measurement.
{"formula": "PdAu2Bi4", "space_group": "C2/m", "property": "Mössbauer parameters", "of": {"nucleus": "197Au"}, "method": {"name": "r²SCAN+rVV10", "program": "dft", "known_error": "Those of linear gold(I) were 11 to 38% too small, and those of square-planar gold(III) up to 1.9 mm/s off, most of all where the measured one is near zero."}, "notes": ["Spin–orbit coupling is left out, which can move the gradients at and beside Au and Bi. In our tests it moved some heavy elements' by next to nothing, and Bi's in Bi₂Se₃ by over half.", "Where the asymmetry is near 1, the signs and Vzz's axis say little.", "The line was fitted to shifts from −1.47 to +2.45 mm/s, so one outside that range may be further off."], "values": {"sites": {"Au": {"isomer_shift_mm_per_s": null, "quadrupole_splitting_mm_per_s": 0.59, "Vzz_1e21_V_per_m2": 4.85, "asymmetry": 1.0}}}, "structure": {"cell": {"a": 13.263, "b": 4.356, "c": 7.462, "beta": 123.54}, "sites": [["Pd", "2a", 0, 0, 0], ["Au", "4i", 0.2579, 0, 0.2708], ["Bi", "4i", 0.1098, 0, 0.4562], ["Bi", "4i", 0.3766, 0, 0.0404]], "relaxed_in": "r²SCAN+rVV10", "starting_structure": "a calculated one from the Alexandria database"}, "ground_state": {"method": "r²SCAN+rVV10", "program": "dft", "energy_above_hull_meV_per_atom": 14, "magnetic_order": "none"}, "notes_on_the_results": {"notes": ["The parameters are for atoms at rest. Velocities are for the γ ray of 77.3 keV. The splitting has the sign of eQVzz, for the ground level's tabulated quadrupole moment Q of +547 mb (Stone, IAEA, INDC(NDS)-0833, 2021).", "At Au the isomer shift comes out as +2.71 mm/s.", "At Au the asymmetry is so near 1 that the quadrupole splitting and Vzz have no sign.", "By Löwdin's projections in the DFT code, Au's d orbitals hold 9.63 electrons, and dxy + dx²−y² − (dxz + dyz)/2 − dz² is −0.01, with z along the axis of Vzz. These counts move charge from anions to cations, so they compare only between sites with like neighbours, and to about 0.03 electron. A positive imbalance makes Vzz more positive, but uneven p orbitals, which aren't counted, often outweigh it.", "The isomer shift is against a source in Pt, from the density at the nucleus by a straight line that is fitted to the measured shifts of 12 sites. It misses those by nearly a fifth of their range, so the shift isn't given as a value."]}, "run_times": {"this_property": ["r²SCAN+rVV10 single point with electric field gradients (7 atoms, 2,304 k-points): 44 s on 16 vCPUs (Intel Xeon).", "r²SCAN+rVV10 single point with electric field gradients on a coarser k-mesh as a check (7 atoms, 1,080 k-points): 94 s on 4 vCPUs (Intel Xeon).", "r²SCAN+rVV10 single point (7 atoms, 540 k-points): 17 s on 16 vCPUs (AMD EPYC).", "Together these used 23 vCPU-minutes."]}}